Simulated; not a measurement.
{"formula": "Cs2MgV3F12", "space_group": "C2/m", "property": "relaxed structure and formation energy", "method": {"name": "r²SCAN+U (U = 1 eV on V)", "program": "dft", "known_error": "On oxides and halides with a U in our tests, it missed measured formation enthalpies by 0.03 eV per atom and volumes by 1% on average. Its competing phases and elements may have used any of our builds. Put on one zero, their energies agreed within 0.13 meV per atom in nine of ten, but about one magnetic run in fifty ended in another state."}, "notes": ["A learned potential took the relaxation's first steps, and DFT finished it. No distortion of lower symmetry was looked for, except any that an order of spins or orbitals brings, so the crystal may be unstable against one.", "The hull is built from a list of measured and predicted phases of these elements, in the same method. Most of those were relaxed by a learned potential and then loosely by DFT, which in a few left the potential's cell as it was.", "The energies of the metals with a U, and of O₂, F₂ and Cl₂, each have a shift that is fitted to measured formation enthalpies.", "In our tests on fluorides of Cr and Co, the method favoured the metal's higher valence by about 0.2 eV per metal atom, which bears on the energy above the hull.", "The states at the Fermi level are averaged over about 0.1 eV.", "A label such as V1 counts that element's sites, in the structure's order.", "The formation energy is relative to bcc Cs, hcp Mg, V's fitted energy and F₂'s fitted energy.", "r²SCAN+U can choose the wrong magnetic order, or give one to a crystal that really has none.", "With a U, an order of the d orbitals can distort a crystal far more than it really does."], "caution": "Some of these results are doubtful; see the notes after them.", "structure": {"cell": {"a": 12.713, "b": 7.361, "c": 7.36, "beta": 124.54}, "sites": [["Cs", "4i", 0.3724, 0, 0.6298], ["Mg", "2a", 0, 0, 0], ["V", "2c", 0, 0, 0.5], ["V", "4e", 0.25, 0.25, 0], ["F", "4i", 0.0629, 0, 0.3171], ["F", "4i", 0.3188, 0, 0.076], ["F", "8j", 0.1235, 0.1915, 0.6761], ["F", "8j", 0.1253, 0.193, 0.071]], "relaxed_in": "r²SCAN+U (U = 1 eV on V)", "before_relaxation": {"source": "a calculated one from the Alexandria database", "space_group": "R-3m", "cell": {"a": 7.514, "c": 18.378}, "sites": [["Cs", "6c", 0, 0, 0.3697], ["Mg", "3a", 0, 0, 0], ["V", "9d", 0.5, 0, 0.5], ["F", "18h", 0.1276, 0.8724, 0.9386], ["F", "18h", 0.1287, 0.8713, 0.1915]]}}, "values": {"formation_energy_eV_per_atom": -3.32, "energy_above_hull_meV_per_atom": 3, "band_gap_eV": 0.0, "states_at_fermi_level_per_eV_per_atom": 0.27, "unenhanced_sommerfeld_coefficient_mJ_per_K2_per_mol_of_atoms": 0.63, "density_g_per_cm3": 3.93, "volume_Å3_per_atom": 15.76, "magnetic_order": "ferromagnetic", "kind_of_order_is_decided_in_this_method": false, "net_moment_μB_per_formula_unit": 7.0, "dimensions_of_bonding": 3, "is_polar": false, "nearest_neighbours_Å": {"V–F": 1.92, "Mg–F": 1.97, "Cs–F": 3.14}, "neighbours": {"Cs": "18 F (6 at 3.14 to 3.24 and 12 at 3.65 to 3.77 Å)", "Mg": "6 F (4 at 1.97 and 2 at 1.99 Å) [MgF₆ octahedron]", "V1": "6 F (2 at 1.92 and 4 at 1.96 Å) [VF₆ octahedron]", "V2": "6 F (2 at 1.97, 2 at 1.98 and 2 at 2.03 Å) [VF₆ octahedron, angles 86 to 94°]", "F1 and F4": "1 V at 1.92 to 1.97 Å, 1 Mg at 1.97 to 1.99 Å and 1 Cs at 3.14 to 3.24 Å", "F2": "2 V at 1.98 Å (137° apart) and 1 Cs at 3.23 Å", "F3": "2 V at 1.96 and 2.03 Å (137° apart) and 2 Cs at 3.22 and 3.65 Å"}, "shortest_distances_of_other_pairs_Å": {"Mg–V": 3.67, "V–V": 3.68}, "lowest_mixture_of_other_formulas": [{"formula": "CsV2F6", "space_group": "Fd-3m", "share_of_atoms": 0.5, "formation_energy_eV_per_atom": -3.189, "structure_is_from": "our own calculations"}, {"formula": "CsMgVF6", "space_group": "Imma", "share_of_atoms": 0.5, "formation_energy_eV_per_atom": -3.456, "structure_is_from": "Alexandria"}], "energy_above_that_mixture_meV_per_atom": 3}, "notes_on_the_results": {"notes": ["The crystal's structure is within 0.1 Å of space group R-3m.", "The crystal's relaxation began in space group R-3m with 18 atoms in the primitive cell, and didn't keep that symmetry.", "Through its 6 F, Mg shares corners with 6 V. Through its 6 F, each V shares corners with 2 Mg and 4 V (V–F–V 137°). That count leaves out Cs.", "The magnetic order is undecided, since an order that lay near or below parallel spins in rougher runs has no final run on this structure.", "Occupations of the d shells' natural orbitals, out of 1 for each spin, with U = 1 eV on V: V2, majority 0.99 × 2, 0.55, 0.17, 0.14 and minority 0.14, 0.12, 0.06, 0.05 × 2; V1, majority 0.99 × 2, 0.20, 0.19, 0.15 and minority 0.18, 0.16, 0.09, 0.07, 0.06.", "The electrons with a U may settle in several states, and this is the lowest that a search found in this cell. The orbitals with a U have less symmetry than the starting structure, and the atoms were free to follow.", "Any gap is under 0.05 eV. Its Fermi level lies about 0.2 eV above a gap of about 0.5 eV, with 1 electron between them for every 18 atoms, and about 0.3 eV below a gap of about 1.3 eV, with 2 holes between them for every 18 atoms.", "The crystal comes out as a metal with its U, which suits insulators: a U favours moments, and an order of charges or orbitals that would open a gap can be missed."]}, "run_times": {"relaxation_and_ground_state": ["The learned potential PET-OMat, first guess at the structure, which DFT may not use (18 atoms): 10 s on 4 vCPUs (AMD EPYC).", "r²SCAN+U single point, 9 runs (18 atoms): from 11 s (3×3×3 k-mesh, spin-polarised) to 32 s (98 k-points, spin-polarised, light settings) on 4 vCPUs (Intel Xeon), summing to 3.3 min.", "r²SCAN+U single point, 28 runs (spin-polarised): from 11 s (36 atoms, 49 k-points, light settings) to 86 s (72 atoms, 64 k-points, light settings) on 16 vCPUs, summing to 15 min.", "r²SCAN+U search for the lowest filling of the orbitals, 3 runs (18 atoms, 2×2×2 k-mesh, spin-polarised, light settings): 31 s to 3.6 min each on 4 vCPUs (Intel Xeon), summing to 5.7 min.", "r²SCAN+U relaxation, 13 runs (spin-polarised): from 13 s (18 atoms, 5×5×5 k-mesh, 2 steps) to 10 min (72 atoms, 45 k-points, 9 steps) on 16 vCPUs, summing to 30 min.", "r²SCAN+U single point with band energies, 2 runs (18 atoms, 400 k-points, spin-polarised): 32 s (bands at 42 k-points) and 45 s (bands at 239 k-points) on 16 vCPUs (AMD EPYC).", "Together these used 13 vCPU-hours."]}}